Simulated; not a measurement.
{"formula": "C45H27EuO6", "space_group": "P1", "property": "surface energy and work function", "of": {"face": "(0 1 -1)", "terminations": ["H, with H (out of H2C) at 0.13 Å, 2 C (out of 3 C) at 0.92 Å, H at 1.08 Å, 2 C at 1.97 Å, H2C (out of H3C) at 2.13 Å and 2 C at 3.02 Å beneath it as cut", "H (out of H3C), with H at 0.48 Å, C at 1.02 Å, C (out of 3 C) at 1.28 Å, H at 1.87 Å, HC (out of H2C) at 2.08 Å and HC at 2.64 Å beneath it as cut"]}, "method": {"name": "r²SCAN+rVV10 on a slab", "program": "dft", "known_error": "In our r²SCAN tests on four faces of Fe and Ni, work functions were 0.25 to 1.0 eV too low, and Fe's mean surface energy matched measurement; other magnets' are untested."}, "notes": ["The slab was started in the crystal's magnetic order, and no other was tried at the face.", "Its f electrons can settle in other orbitals than the crystal's, which isn't checked directly. In our tests that moved a metal's surface energy by about 0.1 J/m², and made an oxide's far too high.", "The surface stress is rough: in our test on one face of a metal, it went from 0.8 to 1.9 N/m with the mesh and the thickness.", "Layers, chains or molecules can stay where the learned potential left them, with forces under the limit, so the outer atoms' moves are unsure.", "The moments are sizes, for each element's outermost atoms, however deep those lie. Each is within a sphere whose radius is about 0.4 of its atom's shortest bond, so a change in that bond at the face changes the value by that alone.", "The cut isn't flat, but goes round some atoms.", "The cut breaks no bond between nearest neighbours.", "The slab's two sides differ, so its energy and stress are their means, and any pair of numbers is in the order of the terminations.", "The slab is bare and stoichiometric. A learned potential (PET-OMat) chose its cut and starting positions, from which r²SCAN+rVV10 relaxed it, with its middle held. A reconstruction may have been missed, and no other thickness was tried.", "The remaining notes are on the crystal's structure and ground state.", "r²SCAN can make the volume of a compound of divalent Eu 5% too small. It also binds trivalent Eu too weakly, by about 0.6 eV for each Eu atom beyond its usual error, in our test against measurement."], "caution": "The crystal's structure or ground state is in some doubt; see the notes after the results.", "structure": {"cell": {"a": 3.755, "b": 15.515, "c": 15.959, "alpha": 118.33, "beta": 94.35, "gamma": 94.98}, "sites": [["Eu", "1a", 0, 0, 0], ["H", "1a", 0.0936, 0.3734, 0.8032], ["H", "1a", 0.1019, 0.8633, 0.7422], ["H", "1a", 0.1242, 0.4325, 0.5064], ["H", "1a", 0.1384, 0.7209, 0.4388], ["H", "1a", 0.2001, 0.8002, 0.2465], ["H", "1a", 0.2275, 0.8443, 0.1192], ["H", "1a", 0.2782, 0.3186, 0.5642], ["H", "1a", 0.279, 0.1481, 0.5359], ["H", "1a", 0.3357, 0.6359, 0.2209], ["H", "1a", 0.3631, 0.442, 0.1749], ["H", "1a", 0.3649, 0.2712, 0.1408], ["H", "1a", 0.3911, 0.7413, 0.7756], ["H", "1a", 0.4323, 0.8767, 0.4524], ["H", "1a", 0.4982, 0.5149, 0.0644], ["H", "1a", 0.537, 0.6163, 0.6216], ["H", "1a", 0.5953, 0.4691, 0.901], ["H", "1a", 0.6307, 0.2216, 0.9424], ["H", "1a", 0.6598, 0.582, 0.3311], ["H", "1a", 0.6681, 0.4169, 0.7338], ["H", "1a", 0.671, 0.0337, 0.2578], ["H", "1a", 0.6787, 0.0501, 0.55], ["H", "1a", 0.6815, 0.4542, 0.6002], ["H", "1a", 0.919, 0.2252, 0.6453], ["H", "1a", 0.9516, 0.3708, 0.9515], ["H", "1a", 0.9567, 0.5487, 0.4544], ["H", "1a", 0.969, 0.7168, 0.5849], ["H", "1a", 0.972, 0.0062, 0.3828], ["C", "1a", 0.1044, 0.7847, 0.5913], ["C", "1a", 0.1449, 0.1617, 0.4817], ["C", "1a", 0.1469, 0.2562, 0.4973], ["C", "1a", 0.178, 0.8671, 0.6798], ["C", "1a", 0.1971, 0.7873, 0.5081], ["C", "1a", 0.2745, 0.7478, 0.178], ["C", "1a", 0.2877, 0.7724, 0.1065], ["C", "1a", 0.3006, 0.8226, 0.9521], ["C", "1a", 0.3498, 0.6541, 0.1633], ["C", "1a", 0.352, 0.9579, 0.6908], ["C", "1a", 0.3531, 0.0418, 0.8689], ["C", "1a", 0.3593, 0.8734, 0.5155], ["C", "1a", 0.3749, 0.7042, 0.0149], ["C", "1a", 0.3773, 0.7242, 0.9376], ["C", "1a", 0.4334, 0.0449, 0.7802], ["C", "1a", 0.4371, 0.5868, 0.0767], ["C", "1a", 0.4399, 0.9608, 0.6059], ["C", "1a", 0.4444, 0.6527, 0.8464], ["C", "1a", 0.4495, 0.6089, 0.0001], ["C", "1a", 0.4496, 0.6708, 0.767], ["C", "1a", 0.482, 0.1271, 0.1707], ["C", "1a", 0.4956, 0.331, 0.2092], ["C", "1a", 0.4969, 0.4269, 0.2283], ["C", "1a", 0.5272, 0.5589, 0.8337], ["C", "1a", 0.5298, 0.5398, 0.9107], ["C", "1a", 0.5323, 0.6007, 0.681], ["C", "1a", 0.5947, 0.134, 0.7879], ["C", "1a", 0.6049, 0.049, 0.6141], ["C", "1a", 0.6078, 0.4877, 0.7427], ["C", "1a", 0.6128, 0.5083, 0.6686], ["C", "1a", 0.6539, 0.2118, 0.2644], ["C", "1a", 0.66, 0.3088, 0.2788], ["C", "1a", 0.6635, 0.5065, 0.3174], ["C", "1a", 0.6836, 0.1353, 0.7024], ["C", "1a", 0.6929, 0.2219, 0.8775], ["C", "1a", 0.8024, 0.096, 0.3243], ["C", "1a", 0.8034, 0.1931, 0.3368], ["C", "1a", 0.8259, 0.4884, 0.3859], ["C", "1a", 0.8278, 0.3901, 0.3694], ["C", "1a", 0.8581, 0.2244, 0.7103], ["C", "1a", 0.8708, 0.3051, 0.8823], ["C", "1a", 0.9528, 0.3067, 0.7979], ["C", "1a", 0.9702, 0.081, 0.3944], ["C", "1a", 0.9803, 0.2751, 0.4257], ["C", "1a", 0.9885, 0.3709, 0.4395], ["O", "1a", 0.0432, 0.8271, 0.9], ["O", "1a", 0.1551, 0.099, 0.923], ["O", "1a", 0.2237, 0.069, 0.1687], ["O", "1a", 0.4802, 0.9772, 0.8865], ["O", "1a", 0.4907, 0.9013, 0.0193], ["O", "1a", 0.5936, 0.1167, 0.0929]], "relaxed_in": "r²SCAN+rVV10", "starting_structure": "a measured one from the Crystallography Open Database", "slab": {"atoms": 79, "thickness_A": 13.5, "surface_cell": {"a": 3.75, "b": 15.98, "gamma": 85.7}}}, "values": {"mean_surface_energy_J_per_m2": 0.08, "work_function_eV": [4.3, 4.24], "mean_tensile_surface_stress_averaged_over_directions_N_per_m": 0.0, "outer_atoms_move_out_from_slab_middle_A": [{"H": 0.0}, {"H": -0.01}], "moment_within_spheres_of_topmost_atoms_μB": [{"Eu": 6.19}, {"Eu": 6.19}], "their_moment_within_spheres_in_the_crystal_μB": [{"Eu": 6.18}, {"Eu": 6.18}]}, "ground_state": {"method": "r²SCAN+rVV10", "program": "dft", "energy_above_hull_meV_per_atom": 173, "magnetic_order": "ferromagnetic", "kind_of_order_is_decided_in_this_method": false}, "notes_on_the_results": {"notes": ["The remaining notes are on the crystal's structure and ground state.", "The crystal's relaxation began in space group R3 with 79 atoms in the primitive cell, and didn't keep that symmetry.", "Its Eu has a moment of about 6 μB, which marks it as trivalent, or nearly so. The real trivalent ion has no moment in its ground state, since its orbital moment, which is left out here, cancels its spin. r²SCAN+rVV10 also puts its one empty majority-spin 4f level at or just above the Fermi level, which closes any real gap or makes it far too narrow.", "The magnetic order is undecided, since the lowest states are too close to rank with confidence.", "The ground state's Fermi level lies about 0.8 eV above a gap of about 0.4 eV, with 9 electrons between them for every 79 atoms, and less than 0.1 eV below a gap of about 1.8 eV, with 1 hole between them for every 79 atoms. A functional without exact exchange, or a high symmetry, can spread out a carrier that the real crystal traps. r²SCAN puts europium's filled 4f states too high, which often closes a gap, and then makes its magnetic order unreliable. In that functional the crystal's electrons nearly fill whole bands, so the real one may well be a semiconductor.", "r²SCAN+rVV10 can choose the wrong magnetic order in a metal."]}, "run_times": {"this_property": ["The learned potential PET-OMat, first guess at the structure, which DFT may not use (79 atoms): 74 s on 4 vCPUs (AMD EPYC).", "The learned potential PET-OMat, screening and relaxations of candidate slabs, 4 runs: from 3.6 min (at most 96 atoms, 1 face) to 21 min (at most 200 atoms, 7 faces) on 16 vCPUs (AMD EPYC), summing to 33 min.", "r²SCAN+rVV10 relaxation in a fixed cell, 3 runs (79 atoms, 30 k-points, spin-polarised, cell with vacuum): from 2.6 min (8 steps) to 6.9 min (6 steps) on 16 vCPUs, summing to 15 min.", "r²SCAN+rVV10 single point, 6 runs (79 atoms, spin-polarised): from 2.3 min (60 k-points, cell with vacuum) to 14 min (300 k-points) on 16 vCPUs, summing to 44 min.", "Together these used 25 vCPU-hours.", "These runs were for 3 cuts of its faces together."]}}